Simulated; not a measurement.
{"film": "amorphous In–Ga–Zn oxide (In:Ga:Zn = 1:1:4)", "defect": "one added H", "method": "Plane-wave PAW DFT in VASP 6.6.1, with the potentials In_d, Ga_d_GW, Zn, O and H, at 450 eV, in a periodic amorphous cell of about 72 metal atoms, made self-consistent at the one k-point (¼, ¼, ¼). Each run begins with a rough one in PBEsol, which in a charged cell gives a BRMIX warning, as it starts from neutral atoms. Every run is a single point at a structure that r²SCAN relaxed in our DFT code, in a cell that a learned potential had quenched. A defect's structure is a minimum from a search about one site. It needn't be the lowest there, nor its charge the stable one. The cell has one defect for about 100 O, and a uniform background cancels any charge. Its O are matched to the perfect film's by the least movement, which also names any vacant site, and a distance from the defect is from the nearest of that site and its H. r²SCAN and LAK are meta-GGAs, and HSE06 is a screened hybrid. A quadrupole coupling, as NMR sees it, is C_Q = eQV_zz/h, where V_zz is the largest principal value in size of the electric field gradient at the nucleus, with the atoms at rest and no spin. η is that tensor's asymmetry, from 0 to 1, and near 1 the sign of C_Q means little. Q is 2.85783 for ²H, −25.58 for ¹⁷O, 772 for ¹¹⁵In, 107 for ⁷¹Ga and 122 for ⁶⁷Zn, in mb (Pyykkö, Mol. Phys. 116, 1328, 2018), the last good to 8%. The cores are frozen, so their polarisation is left out. The atoms described are any H, any hydroxyl's O, the nearest metal to any H on metal and, where electrons are trapped, the nearby metal or pair of metals whose spheres gain most s electrons in r²SCAN. Beside an H, those must also match the metals that hold the electrons in our DFT code. If that leaves no O or no metal, the most changed one is added, which is that within 4 Å whose 1s level the defect moves most, up or down. In, Ga and Zn count as bonded to O within 2.65, 2.35 and 2.5 Å, and to H within 2.45, 2.2 and 2.25, and H to O within 1.3.", "film's_making": "The film is modelled by 6 cubic, periodic and stoichiometric cells of 156 atoms, with no surface and no hydrogen of their own. A learned potential cooled each from a melt, at 10 K/ps from 1,900 to 700 K, at no pressure. 2 more of this film's cells were dropped for beginning to crystallise. r²SCAN relaxed the cells to zero pressure, though a cube keeps a shear stress of about 1 GPa, and aged them: it put a vacancy (neutral, and +2) or a proton at each O, or a hydride beside each metal atom, relaxed, undid that and relaxed again, and kept any form that was over 0.04 eV lower with no O–O or metal–metal bond. A wider search can still find lower ones. A sputtered or ALD film isn't made so, and its structure may differ.", "known_errors": "Against PySCF's r²SCAN with all electrons in 11 small molecules, the gradients at In, Ga and Zn were on average 10 to 12% too small with the usual potentials, and 2 to 4% with semicore ones, which free the next s and p shells. With either they were about 4% too small at O, and 3% too large at H. In four cells of amorphous InGaZnO₄, semicore potentials raised In's by 10%, Ga's by 9% and Zn's by 4%. No value here is corrected for that. In five defects' cells with the usual potentials, a cutoff of 600 eV or four k-points moved an element's in r²SCAN by under 1% on average. No larger cell was tried, and no second code has repeated a film.", "lab_check": "Against seven measured couplings of Zn, Ga and O in crystalline oxides and hydroxides, r²SCAN's median miss was 20%, which misses our bar of 15%, LAK's 20% and HSE06's 18%. r²SCAN's were 20 to 26% too small at three Ga, 43% at the one Zn, and up to 17% too large at three O. With semicore potentials, which we tried afterwards, its median miss was 18%. We found none at In or H, or in a film.", "series": "Quadrupole couplings: added H atoms in amorphous In–Ga–Zn oxide (In:Ga:Zn = 1:1:4)", "cell": {"name": "cell 6, site 118, from a later search", "atoms_with_no_defect": "In12 Ga12 Zn48 O84", "side_Å": 12.51, "film's_density_g/cm³": 5.7}, "charge": "+1", "hydrogen_is": "a hydroxyl", "atoms_within_4_Å_of_the_defect_or_described_below,_by_their_numbers_in_this_cell,_xyz_in_Å": "H 156: 0.00 0.00 0.00; O 149: 0.42 -0.69 -0.59; O 144: -1.06 0.98 0.84; Zn 58: -1.30 -1.94 -0.60; Zn 51: 0.67 1.63 1.68; Zn 55: -1.84 1.26 -1.00; Zn 37: 0.58 -0.11 -2.52; In 7: 2.49 -0.95 -0.12; O 104: -0.73 -2.36 1.28; O 155: 2.41 0.58 1.34; O 154: -2.53 -0.55 -1.12; O 127: -0.38 1.59 -2.32; In 2: -1.61 -0.36 2.40; O 116: 1.06 2.87 0.25; O 88: 0.19 0.34 3.24; Ga 20: 0.80 2.80 -1.54; O 79: 2.49 -0.45 -2.24; O 151: 2.16 -2.09 1.78; O 94: -0.60 -2.60 -2.28; Zn 42: 1.92 -0.53 3.02; Ga 15: 0.83 -3.35 1.39; In 10: -2.07 2.90 1.61", "about_this_form": ["The film doesn't go back once this defect is undone, so its changes include a lasting rearrangement."], "nuclei": [{"nucleus": "²H of atom 156", "is": "a hydroxyl's H", "neighbours_(and_how_many_O_each_metal_has)": "nearest O at 0.995 and 1.67 Å; its O has Zn at 2.03 Å (4 O), Zn at 2.12 Å (5 O), In at 2.14 Å (5 O)", "C_Q_MHz": {"r²SCAN": 0.202, "LAK": 0.199, "HSE06": 0.202}, "η": {"r²SCAN": 0.05, "LAK": 0.05, "HSE06": 0.05}}, {"nucleus": "¹⁷O of atom 149", "is": "a hydroxyl's O", "neighbours_(and_how_many_O_each_metal_has)": "Zn at 2.03 Å (4 O), Zn at 2.12 Å (5 O), In at 2.14 Å (5 O); H at 0.995 Å", "from_the_defect_Å": 1.0, "in_the_perfect_film": "Zn at 2.00 Å (4 O), Zn at 2.00 Å (5 O), In at 2.08 Å (5 O), Ga at 2.15 Å (5 O)", "moved_from_there_Å": 1.16, "in_the_perfect_film_in_r²SCAN": {"C_Q_MHz": 2.25, "η": 0.67}, "C_Q_MHz": {"r²SCAN": -4.59, "LAK": -4.91, "HSE06": -4.62}, "η": {"r²SCAN": 0.72, "LAK": 0.64, "HSE06": 0.75}}, {"nucleus": "¹¹⁵In of atom 7", "is": "the most changed metal within 4 Å", "neighbours": "O at 2.11, 2.12, 2.14, 2.18 and 2.24 Å; nearest metal Zn at 3.13 Å", "from_the_defect_Å": 2.67, "in_the_perfect_film": "O at 2.08, 2.10, 2.11, 2.21 and 2.28 Å; nearest metal Zn at 3.06 Å", "moved_from_there_Å": 0.13, "in_the_perfect_film_in_r²SCAN": {"C_Q_MHz": 179, "η": 0.81}, "C_Q_MHz": {"r²SCAN": 276, "LAK": 274, "HSE06": 289}, "η": {"r²SCAN": 0.3, "LAK": 0.3, "HSE06": 0.29}}], "other_atoms_within_4_Å": {"columns": "the atom (and its neighbours), its distance from the defect in Å, C_Q in MHz in the perfect film in r²SCAN, the same here in r²SCAN, LAK and HSE06, and η here in r²SCAN", "rows": ["O 144 (In2Zn2) 1.67 -2.27 -1.79 -1.70 -1.90 0.23", "Zn 58 (5 O) 2.41 21.1 14.1 14.5 14.7 0.43", "Zn 51 (5 O) 2.43 22.1 22.2 22.7 22.3 0.73", "Zn 55 (4 O) 2.45 13.6 16.4 16.7 16.7 0.59", "Zn 37 (4 O) 2.59 -18.7 26.3 26.8 26.5 0.53", "O 104 (InGaZn2) 2.79 -3.30 -3.44 -3.25 -3.60 0.64", "O 155 (InZn3) 2.81 3.54 3.25 3.08 3.38 0.53", "O 154 (GaZn2) 2.82 4.80 4.83 4.58 4.96 0.50", "O 127 (InGaZn2) 2.84 1.42 1.97 1.88 2.01 0.52", "In 2 (6 O) 2.91 358 349 346 367 0.53", "O 116 (GaZn2) 3.07 4.84 4.94 4.61 5.10 0.80", "O 88 (InZn3) 3.27 3.16 3.28 3.15 3.37 0.59", "Ga 20 (4 O) 3.30 11.5 15.6 15.6 16.3 0.46", "O 79 (InZn3) 3.38 -1.90 1.59 1.55 -1.59 0.94", "O 151 (InGaZn2) 3.49 1.54 1.19 1.15 1.16 0.78", "O 94 (Ga2Zn, was Ga2Zn2) 3.51 -3.85 4.36 4.10 4.54 0.89", "Zn 42 (4 O) 3.61 22.3 21.6 22.1 22.1 0.39", "Ga 15 (4 O) 3.71 -9.8 -13.2 -13.2 -13.9 0.60", "In 10 (5 O) 3.91 -174 -182 -179 -192 0.13"]}, "run_times": ["r²SCAN ground state, with core levels and field gradients, in VASP, 2 runs (156 to 157 atoms): 559 to 728 s each on 16 vCPUs (AMD EPYC, Intel Xeon).", "LAK ground state, with core levels and field gradients, in VASP (157 atoms): 485 s on 16 vCPUs (Intel Xeon).", "HSE06 ground state, with core levels and field gradients, in VASP (157 atoms): 5,006 s on 16 vCPUs (AMD EPYC)."]}